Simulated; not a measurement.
{"layers_of": "NiCp", "formula": "NiC5H5", "series": "Only the coverage changes.", "abbreviations": {"Cp": "cyclopentadienyl, C5H5"}, "face": "NiAl(110)", "about": "Part of a network of reactions for the thermal atomic layer deposition of NiAl on itself. The slab was cut from the crystal at rev-vdW-DF2's lattice (a = 2.881 Å), and is 6.2 Å thick, with its lowest 50% of atoms held and Al and Ni outermost. In rev-vdW-DF2 it had the lowest surface energy of 8 endings of 5 low-index faces that aren't polar, each in its smallest cell, at chemical potentials midway between those of the film's equilibria with its two neighbouring solids. In rev-vdW-DF2's tests of this slab with Cl, CO and an adatom, a finer k-mesh than the energies' moved an energy of adsorption by up to 0.02 eV (1.2%), a wider cell (where the site was the same) by 0.01 eV (1.1%), and more held layers by 0.04 eV (2.9%), where the percentages are of those energies' mean size.", "method": "Plane-wave PAW DFT in our DFT code. rev-vdW-DF2 made the structures and vibrations, from starts that learned potentials proposed, and r²SCAN+rVV10, optB88-vdW and RPBE are single points on those structures. optB88-vdW is close kin to rev-vdW-DF2, so their agreement shows little. RPBE has no dispersion, so it binds large fragments too weakly, to the slab and to each other. A star marks what is adsorbed. Energies are electronic, with no zero-point energy unless they say so. PET-MAD ran with D3 dispersion. The slab is Al56Ni56, with its lowest 56 atoms held, in a cell of 1.64 nm² by 25 Å, with a dipole correction. Its k-mesh is 2×2 shifted for structures and 3×3 for energies, which are extrapolated from a Gaussian smearing of 0.2 eV. Each energy had a search for lower electronic states. rev-vdW-DF2's also tested for a magnet, and the other methods have spin only where it found one. Each layer is the lowest that was found with every copy whole and touching the slab, and with no atom of the slab over about 1.8 Å from its site. It has to repeat with the cell, so an order that doesn't fit is missed. Copies may not come within bonding distance, of about 1.25 single bonds, except by metal, Si or B atoms, or as bare P. Nothing here tests a layer against breaking up, or against a compound of the film. The cell holds only a few copies, and some counts can't pack evenly in it. So where the binding jumps, and by how much, depends on the cell as well as on the ligand. ", "known_errors": ["Against 9 binding energies of H, O and small molecules on Ru, Rh and Ir, derived from measurements, the mean absolute error was 0.33 eV (29% of the mean size) in rev-vdW-DF2, 0.49 (43%) in r²SCAN+rVV10, 0.33 (29%) in optB88-vdW and 0.29 (25%) in RPBE. In rev-vdW-DF2, all of them were too strong. RPBE's error is mostly that of NH₃ and two alkanes, which it binds too weakly or not at all. In rev-vdW-DF2, 7 differences between them of over 0.2 eV (0.61 on average) were 25% off, and 100% had the right sign. So rev-vdW-DF2 missed our pass mark (0.2 eV and 25%, with differences under 50% off and 85% right in sign). Trends between faces are barely tested. No measured case had a halogen, a precursor or a large ligand, or was on Mo or a compound.", "Against the 7 densest layers seen in vacuum on Ru and Rh, the mean absolute error was 0.10 of a layer (17% of the mean size) in rev-vdW-DF2, 0.14 (23%) in r²SCAN+rVV10, 0.10 (17%) in optB88-vdW and 0.08 (14%) in RPBE. Ours end where one more molecule binds by under 30 kT, partly at assumed temperatures, and Cl's and Br's were 56% and 31% too dense in rev-vdW-DF2, though slow sticking may limit the measured ones. Against 2 measured falls of binding with coverage on Ru, the mean absolute error was 0.18 eV (41% of the mean size) in rev-vdW-DF2, 0.15 (34%) in r²SCAN+rVV10, 0.18 (40%) in optB88-vdW and 0.07 (16%) in RPBE. So rev-vdW-DF2 met our pass mark (20% in the layers, and 0.2 eV and 50% in the falls). No measured case was of a large ligand, or on Mo or a compound.", "For 42 random fragments and faces, a search twice as long from another seed differed by 0.010 eV a copy on average over 216 counts (4% of their mean change with coverage), and 0.24 at worst, where no atom of the slab had moved by over 0.8 Å. Where one had, it was 0.037 eV a copy on average over 69 counts (11% of their mean change with coverage), and 0.23 at worst.", "In 54 random cases with no spin in the narrower cells, VASP's r²SCAN+rVV10 gave the changes in a copy's mean energy with coverage within 0.011 eV of this program's on average (2.4% of their mean size), and 0.05 eV at worst."], "search": "At each count the learned potential PET-MAD began 64 to 96 relaxations, of ordered and random arrangements and of changes to the lowest. Another learned potential also ranked the lowest, with short anneals. DFT relaxed up to 4 of each count, and a lower one may exist.", "reaction": "Ni(solid) + 5 CH4(g) → Ni(Cp)* + 7.5 H2(g)", "how_to_read": "A further copy's energy is the mean for those added since the row before. Structures have z from the clean slab's highest atom, and leave out H. Distances between copies leave out H.", "clean_face_in_rev-vdW-DF2": {"sides_Å": [[14.11, 0.0], [-4.7, 11.64]], "repeats_of_its_smallest_cell": 14, "work_function_eV": 4.87, "highest_atoms_Å": "Al 7.06 7.49 -2.12; Al 9.41 4.16 -2.12; Al 11.76 0.83 -2.12; Al 4.70 5.82 -2.12; Al 7.06 2.50 -2.12; Al 4.70 10.81 -2.12; Al 0.00 7.49 -2.12; Al 2.35 4.16 -2.13; Al 4.70 0.83 -2.12; Al 2.35 9.15 -2.12; Al 11.76 5.82 -2.13; Al 0.00 2.50 -2.12; Al -2.35 10.81 -2.12; Al 9.41 9.15 -2.12; Ni 7.05 9.98 -2.16; Ni 9.41 6.65 -2.16; Ni 11.76 3.33 -2.16; Ni 4.70 8.32 -2.16; Ni 7.05 4.99 -2.16; Ni 9.41 1.67 -2.16; Ni 0.00 9.98 -2.16; Ni 2.35 6.65 -2.15; Ni 4.70 3.33 -2.16; Ni 7.05 0.00 -2.16; Ni -2.35 8.32 -2.16; Ni 0.00 4.99 -2.16; Ni 2.35 1.66 -2.16; Ni 14.11 0.00 -2.16; Al 5.88 9.15 0.00; Al 8.23 5.82 0.00; Al 10.58 2.50 0.00; Al 3.53 7.49 0.00; Al 5.88 4.16 0.00; Al 8.23 0.83 0.00; Al -1.18 9.15 0.00; Al 1.17 5.82 0.00; Al 3.53 2.50 0.00; Al 1.17 10.81 0.00; Al 10.58 7.49 0.00; Al -1.18 4.16 0.00; Al 1.17 0.83 0.00; Al 8.23 10.81 0.00; Ni 8.23 8.32 -0.20; Ni 10.58 4.99 -0.20; Ni 12.93 1.66 -0.20; Ni 5.88 6.65 -0.20; Ni 8.23 3.33 -0.20; Ni 10.58 0.00 -0.20; Ni 1.18 8.32 -0.20; Ni 3.52 4.99 -0.20; Ni 5.88 1.67 -0.20; Ni 3.53 9.98 -0.20; Ni -1.18 6.66 -0.20; Ni 1.17 3.33 -0.20; Ni 3.53 0.00 -0.20; Ni -3.53 9.98 -0.20"}, "layers": [{"copies": 1, "per_nm²": 0.6, "each_further_copy_eV": {"rev-vdW-DF2": 4.98, "r²SCAN+rVV10": 5.65, "optB88-vdW": 4.95, "RPBE": 6.15, "range": "1.20 eV, 22% of their mean size (0.70 eV without RPBE)", "signs": "agree"}, "in_rev-vdW-DF2": {"copies_by_their_bonds": {"Ni to 2 Al and 2 Ni": 1}, "bonds_to_the_slab_Å": {"Ni–Al": "2.48", "Ni–Ni": "2.40"}, "mean_bader_charge_e": -0.57, "work_function_eV": 4.55, "largest_move_of_a_slab_atom_Å": 0.19, "structure_Å": "Ni 4.70 10.80 1.57; C 4.38 9.66 3.31; C 3.50 10.78 3.30; C 4.29 11.97 3.28; C 5.67 11.58 3.27; C 5.73 10.15 3.29"}}, {"copies": 2, "per_nm²": 1.2, "each_further_copy_eV": {"rev-vdW-DF2": 5.01, "r²SCAN+rVV10": 5.69, "optB88-vdW": 4.97, "RPBE": 6.22, "range": "1.25 eV, 23% of their mean size (0.72 eV without RPBE)", "signs": "agree"}, "mean_of_all_copies_eV": {"rev-vdW-DF2": 5.0, "r²SCAN+rVV10": 5.67, "optB88-vdW": 4.96, "RPBE": 6.18}, "in_rev-vdW-DF2": {"copies_by_their_bonds": {"Ni to 2 Al and 2 Ni": 2}, "bonds_to_the_slab_Å": {"Ni–Al": "2.48 to 2.49", "Ni–Ni": "2.40"}, "to_the_nearest_other_copy_Å": "4.76", "mean_bader_charge_e": -0.59, "work_function_eV": 4.38, "largest_move_of_a_slab_atom_Å": 0.17, "structure_Å": "Ni 4.71 10.81 1.59; C 5.84 10.41 3.32; C 4.65 9.62 3.33; C 3.53 10.50 3.31; C 4.02 11.85 3.30; C 5.45 11.79 3.30; Ni -2.36 10.82 1.59; C -2.33 12.02 3.32; C -1.19 11.16 3.31; C -1.65 9.81 3.31; C -3.08 9.83 3.31; C -3.50 11.20 3.32"}}, {"copies": 3, "per_nm²": 1.8, "each_further_copy_eV": {"rev-vdW-DF2": 5.05, "r²SCAN+rVV10": 5.74, "optB88-vdW": 4.99, "RPBE": 6.41, "range": "1.42 eV, 26% of their mean size (0.75 eV without RPBE)", "signs": "agree"}, "mean_of_all_copies_eV": {"rev-vdW-DF2": 5.02, "r²SCAN+rVV10": 5.69, "optB88-vdW": 4.97, "RPBE": 6.26}, "in_rev-vdW-DF2": {"copies_by_their_bonds": {"Ni to 2 Al and 2 Ni": 3}, "bonds_to_the_slab_Å": {"Ni–Al": "2.45 to 2.51", "Ni–Ni": "2.39 to 2.43"}, "to_the_nearest_other_copy_Å": "3.58 to 4.71", "mean_bader_charge_e": -0.62, "work_function_eV": 4.3, "largest_move_of_a_slab_atom_Å": 0.2, "structure_Å": "Ni 4.71 5.82 1.60; C 5.55 4.92 3.31; C 4.12 4.76 3.33; C 3.54 6.06 3.34; C 4.59 7.03 3.33; C 5.83 6.32 3.31; Ni 11.77 0.73 1.58; C 12.00 -0.69 3.14; C 10.70 -0.09 3.21; C 10.87 1.31 3.40; C 12.28 1.58 3.44; C 12.97 0.35 3.28; Ni -2.37 5.91 1.59; C -1.41 5.40 3.40; C -2.79 5.03 3.46; C -3.57 6.22 3.31; C -2.68 7.32 3.15; C -1.34 6.81 3.20"}}, {"copies": 4, "per_nm²": 2.4, "each_further_copy_eV": {"rev-vdW-DF2": 5.05, "r²SCAN+rVV10": 5.75, "optB88-vdW": 4.97, "RPBE": 6.46, "range": "1.49 eV, 27% of their mean size (0.78 eV without RPBE)", "signs": "agree"}, "mean_of_all_copies_eV": {"rev-vdW-DF2": 5.02, "r²SCAN+rVV10": 5.71, "optB88-vdW": 4.97, "RPBE": 6.31}, "in_rev-vdW-DF2": {"copies_by_their_bonds": {"Ni to 2 Al and 2 Ni": 4}, "bonds_to_the_slab_Å": {"Ni–Al": "2.45 to 2.52", "Ni–Ni": "2.40 to 2.42"}, "to_the_nearest_other_copy_Å": "3.56 to 3.57", "mean_bader_charge_e": -0.63, "work_function_eV": 4.28, "largest_move_of_a_slab_atom_Å": 0.19, "structure_Å": "Ni 4.68 5.91 1.59; C 5.59 5.36 3.41; C 4.20 5.02 3.44; C 3.45 6.22 3.29; C 4.37 7.31 3.17; C 5.69 6.77 3.24; Ni 11.78 0.74 1.59; C 12.10 -0.66 3.16; C 10.78 -0.12 3.24; C 10.88 1.29 3.42; C 12.28 1.63 3.44; C 13.02 0.43 3.28; Ni -2.38 5.91 1.60; C -2.84 5.05 3.47; C -3.65 6.21 3.28; C -2.77 7.34 3.13; C -1.43 6.87 3.23; C -1.47 5.45 3.44; Ni 4.73 0.74 1.60; C 3.82 1.20 3.45; C 5.20 1.59 3.47; C 6.00 0.43 3.28; C 5.12 -0.69 3.13; C 3.78 -0.21 3.23"}}, {"copies": 5, "per_nm²": 3.0, "each_further_copy_eV": {"rev-vdW-DF2": 5.67, "r²SCAN+rVV10": 6.32, "optB88-vdW": 5.6, "RPBE": 7.81, "range": "2.21 eV, 35% of their mean size (0.72 eV without RPBE)", "signs": "agree"}, "mean_of_all_copies_eV": {"rev-vdW-DF2": 5.15, "r²SCAN+rVV10": 5.83, "optB88-vdW": 5.1, "RPBE": 6.61}, "in_rev-vdW-DF2": {"copies_by_their_bonds": {"Ni to 2 Al and 2 Ni": 5}, "bonds_to_the_slab_Å": {"Ni–Al": "2.45 to 2.63", "Ni–Ni": "2.37 to 2.53"}, "to_the_nearest_other_copy_Å": "3.28 to 3.43", "mean_bader_charge_e": -0.59, "work_function_eV": 4.28, "largest_move_of_a_slab_atom_Å": 0.22, "structure_Å": "Ni 2.21 3.98 1.68; C 1.43 2.46 2.93; C 0.67 3.66 3.10; C 1.55 4.65 3.61; C 2.85 4.08 3.75; C 2.77 2.72 3.33; Ni 2.40 9.13 1.63; C 2.55 9.91 3.63; C 3.49 8.85 3.46; C 2.77 7.67 3.10; C 1.37 8.01 3.04; C 1.24 9.39 3.37; Ni -2.44 5.99 1.68; C -2.80 5.22 3.62; C -3.93 5.98 3.20; C -3.51 7.33 2.98; C -2.11 7.40 3.26; C -1.67 6.11 3.67; Ni 7.16 12.30 1.68; C 7.27 10.61 2.98; C 6.07 11.35 3.20; C 6.43 12.66 3.65; C 7.86 12.73 3.68; C 8.38 11.47 3.26; Ni 7.10 2.56 1.53; C 6.02 3.15 3.24; C 7.19 3.96 3.12; C 8.33 3.10 3.17; C 7.85 1.76 3.33; C 6.42 1.79 3.37"}}, {"copies": 6, "per_nm²": 3.7, "each_further_copy_eV": {"rev-vdW-DF2": 6.27, "r²SCAN+rVV10": 6.95, "optB88-vdW": 6.21, "RPBE": 8.5, "range": "2.29 eV, 33% of their mean size (0.74 eV without RPBE)", "signs": "agree"}, "mean_of_all_copies_eV": {"rev-vdW-DF2": 5.34, "r²SCAN+rVV10": 6.02, "optB88-vdW": 5.28, "RPBE": 6.93}, "in_rev-vdW-DF2": {"copies_by_their_bonds": {"Ni to 2 Al and 2 Ni": 6}, "bonds_to_the_slab_Å": {"Ni–Al": "2.48 to 2.61", "Ni–Ni": "2.39 to 2.53"}, "to_the_nearest_other_copy_Å": "3.07 to 3.21", "mean_bader_charge_e": -0.6, "work_function_eV": 4.22, "largest_move_of_a_slab_atom_Å": 0.18, "structure_Å": "Ni 11.93 0.82 1.69; C 13.36 1.88 2.77; C 13.49 0.51 3.16; C 12.29 0.12 3.81; C 11.39 1.22 3.80; C 12.05 2.31 3.15; Ni 2.13 9.13 1.71; C 2.58 8.87 3.87; C 1.17 8.82 3.76; C 0.72 10.02 3.14; C 1.87 10.82 2.87; C 3.03 10.11 3.32; Ni 7.17 2.65 1.67; C 6.71 3.49 3.63; C 7.90 4.06 3.09; C 8.83 3.00 2.90; C 8.21 1.78 3.31; C 6.90 2.10 3.77; Ni -2.32 5.96 1.64; C -3.11 7.29 3.11; C -1.75 7.60 2.83; C -0.95 6.46 3.16; C -1.82 5.46 3.69; C -3.16 5.95 3.63; Ni 2.32 4.10 1.62; C 2.27 2.93 3.43; C 1.55 4.14 3.63; C 2.44 5.23 3.39; C 3.71 4.69 3.03; C 3.60 3.25 3.06; Ni 7.01 7.50 1.59; C 7.75 7.42 3.63; C 6.43 6.89 3.61; C 5.56 7.88 3.09; C 6.33 9.05 2.81; C 7.70 8.74 3.12"}}, {"copies": 7, "per_nm²": 4.3, "each_further_copy_eV": {"rev-vdW-DF2": 6.41, "r²SCAN+rVV10": 7.09, "optB88-vdW": 6.36, "RPBE": 8.79, "range": "2.43 eV, 34% of their mean size (0.73 eV without RPBE)", "signs": "agree"}, "mean_of_all_copies_eV": {"rev-vdW-DF2": 5.49, "r²SCAN+rVV10": 6.17, "optB88-vdW": 5.44, "RPBE": 7.19}, "in_rev-vdW-DF2": {"copies_by_their_bonds": {"Ni to 2 Al and 2 Ni": 7}, "bonds_to_the_slab_Å": {"Ni–Al": "2.48 to 2.56", "Ni–Ni": "2.41 to 2.48"}, "to_the_nearest_other_copy_Å": "2.98 to 3.03", "mean_bader_charge_e": -0.6, "work_function_eV": 4.12, "largest_move_of_a_slab_atom_Å": 0.17, "structure_Å": "Ni -0.04 7.53 1.67; C -0.52 7.03 3.84; C -1.52 7.79 3.18; C -0.92 9.03 2.76; C 0.46 8.98 3.13; C 0.69 7.76 3.82; Ni -0.11 2.54 1.67; C 0.44 3.75 3.33; C 0.40 2.43 3.84; C -0.91 1.93 3.66; C -1.69 2.93 3.02; C -0.86 4.08 2.82; Ni 9.35 4.28 1.64; C 7.99 4.20 3.29; C 8.12 5.53 2.78; C 9.48 5.92 2.94; C 10.18 4.87 3.59; C 9.26 3.80 3.80; Ni 4.62 10.86 1.66; C 3.94 12.43 2.84; C 5.27 12.08 3.26; C 5.22 10.76 3.79; C 3.89 10.29 3.68; C 3.11 11.30 3.08; Ni 4.68 0.95 1.64; C 3.28 0.87 3.22; C 3.46 2.22 2.76; C 4.83 2.56 3.01; C 5.46 1.48 3.66; C 4.50 0.43 3.78; Ni 4.62 5.88 1.61; C 5.15 6.14 3.75; C 3.95 5.38 3.67; C 3.00 6.12 2.93; C 3.58 7.38 2.58; C 4.93 7.37 3.08; Ni 9.44 9.25 1.68; C 10.29 9.86 3.71; C 9.43 8.77 3.95; C 8.16 9.07 3.40; C 8.22 10.40 2.85; C 9.56 10.86 3.03"}}], "denser_layers": "With 8 copies PET-MAD's relaxations left no such layer: a copy rose out of contact with the slab (42 starts); two copies came within bonding distance (22 starts). DFT didn't try that count. So the last row is where the search ended, and a real layer may saturate before or after it.", "whether_the_methods_agree_on_further_copies": {"margin_eV": 0.05, "on_each_member's_sign": {"agree": 7, "disagree": 0}, "on_each_pair's_order": {"agree": 15, "disagree": 0, "too_close_to_tell": 6}}, "run_times": ["a search for a fragment's layers with the learned potential PET-MAD (200 atoms): 2,827 s on 16 vCPUs (AMD EPYC).", "anneals by molecular dynamics, and relaxations with a learned potential, and not DFT, 7 runs (123 to 189 atoms): 99 to 163 s each on one shared H100.", "relaxations with a learned potential, and not DFT, 7 runs (123 to 189 atoms): 1 to 3 s each on one shared H100.", "rev-vdW-DF2 relaxation of a slab in our DFT code, 29 runs (112 to 189 atoms): 39 to 695 s each on 16 vCPUs (AMD EPYC).", "rev-vdW-DF2 single point on a slab in our DFT code, with a search for lower electronic states, 9 runs (112 to 189 atoms): 30 to 452 s each on 16 vCPUs (AMD EPYC).", "r²SCAN+rVV10 single point on a slab in our DFT code, with a search for lower electronic states, 8 runs (112 to 189 atoms): 181 to 263 s each on 16 vCPUs (AMD EPYC).", "optB88-vdW single point on a slab in our DFT code, with a search for lower electronic states, 8 runs (112 to 189 atoms): 49 to 107 s each on 16 vCPUs (AMD EPYC).", "RPBE single point on a slab in our DFT code, with a search for lower electronic states, 8 runs (112 to 189 atoms): 39 to 97 s each on 16 vCPUs (AMD EPYC)."]}